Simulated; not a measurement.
{"formula": "Hf6Co23", "space_group": "Fm-3m", "property": "phonon spectrum", "method": {"name": "harmonic phonons by finite displacements in r²SCAN", "program": "The DFT code for the forces and phonopy 4.13 for the interpolation, with our own scripts for the force constants and sums", "known_error": "In our tests on crystals that r²SCAN makes magnetic metals, the highest optical frequency at Γ, without any longitudinal shift, was typically 4% from the measured one and at worst 19% (12 crystals), but it gave a stable ferromagnet (hcp Co) a large imaginary mode in two programs."}, "notes": ["The force constants are from frozen waves at 3 distinct wavevectors, on a superlattice that is at least 16 Å across.", "The electrons are smeared by 0.15 eV, which weakens any anomaly that comes from the Fermi surface.", "The sums over the modes are given whether or not the crystal survives to each temperature, and leave out anharmonicity, thermal expansion, the electrons' part and the spins' part.", "The k-points can move a metal's low modes far: in our tests a denser mesh raised one by half in one metal, and made a large imaginary one real in another.", "An instability that the Fermi surface causes between the calculated wavevectors could be missed, as could a weak one to a uniform strain.", "The Debye temperature is that of a Debye spectrum with the same mean frequency, and can lie far from the usual one, which rests on the sound waves.", "The dispersion's lines are in the reciprocal axes of the conventional cell, and run from Γ up to the wave that doubles the primitive cell. A point with * is interpolated, which is least sure for the lowest branches, and can make a real mode imaginary.", "The values leave out spin–orbit coupling.", "The remaining notes are on the crystal's structure and ground state.", "r²SCAN can give a metal moments that are too large, or that the real one lacks, and can choose the wrong order."], "values": {"has_imaginary_modes": false, "highest_frequency_cm-1": 329, "optical_frequencies_at_gamma_cm-1": [78, 78, 96, 96, 96, 106, 106, 106, 106, 106, 106, 107, 107, 107, 114, 127, 127, 127, 141, 141, 141, 163, 163, 163, 164, 164, 171, 171, 171, 173, 173, 173, 176, 176, 178, 178, 178, 185, 185, 185, 195, 195, 195, 197, 197, 210, 210, 210, 212, 215, 215, 215, 221, 221, 221, 232, 232, 232, 234, 234, 234, 241, 241, 241, 252, 260, 260, 260, 266, 266, 266, 280, 280, 281, 293, 299, 301, 301, 301, 327, 327, 327, 327, 327], "frequencies_at_zone_boundary_cm-1": {"L": [58, 58, 68, 68, 90, 90, 91, 98, 99, 99, 100, 100, 102, 102, 111, 111, 113, 114, 132, 132, 137, 137, 141, 147, 149, 158, 158, 158, 160, 160, 165, 165, 170, 171, 171, 175, 180, 180, 184, 185, 185, 188, 188, 188, 194, 194, 202, 202, 209, 209, 210, 210, 212, 217, 219, 222, 222, 222, 223, 228, 231, 231, 231, 231, 246, 250, 250, 252, 252, 254, 254, 257, 257, 271, 277, 287, 290, 290, 291, 294, 294, 321, 322, 327, 327, 328, 328], "X": [72, 74, 74, 81, 81, 85, 92, 94, 96, 98, 98, 99, 99, 99, 107, 110, 114, 114, 121, 131, 131, 141, 145, 145, 154, 154, 160, 160, 164, 164, 168, 173, 174, 174, 175, 176, 177, 179, 185, 186, 186, 187, 187, 187, 192, 192, 195, 195, 195, 198, 202, 211, 211, 214, 221, 228, 228, 230, 233, 233, 234, 234, 238, 238, 242, 248, 248, 249, 249, 252, 252, 253, 253, 261, 266, 279, 284, 290, 304, 305, 305, 319, 324, 325, 325, 327, 329]}, "dispersion_cm-1": {"(ζ, 0, 0)": {"ζ = 0": [0, 0, 0, 78, 78, 97, 97, 97, 106, 106, 106, 106, 106, 106, 107, 107, 107, 114, 127, 127, 127, 141, 141, 141, 163, 163, 163, 164, 164, 171, 171, 171, 173, 173, 173, 176, 176, 178, 178, 178, 185, 185, 185, 195, 195, 195, 197, 197, 210, 210, 210, 212, 215, 215, 215, 221, 221, 221, 232, 232, 232, 234, 234, 234, 241, 241, 241, 252, 260, 260, 260, 266, 266, 266, 280, 280, 281, 293, 299, 301, 301, 301, 327, 327, 327, 327, 327], "ζ = 1/2*": [44, 44, 66, 75, 83, 93, 93, 94, 96, 96, 101, 106, 106, 108, 108, 110, 111, 111, 130, 130, 138, 139, 142, 146, 146, 155, 155, 164, 164, 164, 166, 173, 174, 174, 175, 176, 177, 183, 183, 183, 183, 186, 186, 191, 191, 191, 197, 201, 205, 205, 212, 212, 216, 218, 218, 220, 222, 222, 230, 230, 232, 233, 233, 241, 241, 247, 247, 248, 257, 257, 260, 260, 260, 264, 273, 280, 282, 291, 296, 303, 303, 311, 326, 326, 327, 327, 329], "ζ = 1": [72, 74, 74, 81, 81, 85, 92, 94, 96, 98, 98, 99, 99, 99, 107, 110, 114, 114, 121, 131, 131, 141, 145, 145, 154, 154, 160, 160, 164, 164, 168, 173, 174, 174, 175, 176, 177, 179, 185, 186, 186, 187, 187, 187, 192, 192, 195, 195, 195, 198, 202, 211, 211, 214, 221, 228, 228, 230, 233, 233, 234, 234, 238, 238, 242, 248, 248, 249, 249, 252, 252, 253, 253, 261, 266, 279, 284, 290, 304, 305, 305, 319, 324, 325, 325, 327, 329]}, "(ζ, ζ, 0)": {"ζ = 0": [0, 0, 0, 78, 78, 97, 97, 97, 106, 106, 106, 106, 106, 106, 107, 107, 107, 114, 127, 127, 127, 141, 141, 141, 163, 163, 163, 164, 164, 171, 171, 171, 173, 173, 173, 176, 176, 178, 178, 178, 185, 185, 185, 195, 195, 195, 197, 197, 210, 210, 210, 212, 215, 215, 215, 221, 221, 221, 232, 232, 232, 234, 234, 234, 241, 241, 241, 252, 260, 260, 260, 266, 266, 266, 280, 280, 281, 293, 299, 301, 301, 301, 327, 327, 327, 327, 327], "ζ = 1/2*": [48, 59, 72, 80, 88, 89, 90, 96, 96, 98, 99, 100, 106, 106, 107, 107, 113, 114, 129, 132, 137, 138, 143, 144, 146, 157, 158, 160, 161, 162, 165, 169, 174, 175, 175, 175, 176, 180, 185, 185, 186, 187, 188, 191, 191, 193, 194, 201, 202, 207, 209, 210, 216, 217, 219, 220, 224, 224, 226, 227, 227, 234, 235, 238, 246, 246, 247, 250, 252, 254, 256, 258, 258, 263, 277, 286, 286, 290, 294, 294, 304, 318, 325, 325, 326, 328, 329], "ζ = 1": [72, 74, 74, 81, 81, 85, 92, 94, 96, 98, 98, 99, 99, 99, 107, 110, 114, 114, 121, 131, 131, 141, 145, 145, 154, 154, 160, 160, 164, 164, 168, 173, 174, 174, 175, 176, 177, 179, 185, 186, 186, 187, 187, 187, 192, 192, 195, 195, 195, 198, 202, 211, 211, 214, 221, 228, 228, 230, 233, 233, 234, 234, 238, 238, 242, 248, 248, 249, 249, 252, 252, 253, 253, 261, 266, 279, 284, 290, 304, 305, 305, 319, 324, 325, 325, 327, 329]}, "(ζ, ζ, ζ)": {"ζ = 0": [0, 0, 0, 78, 78, 97, 97, 97, 106, 106, 106, 106, 106, 106, 107, 107, 107, 114, 127, 127, 127, 141, 141, 141, 163, 163, 163, 164, 164, 171, 171, 171, 173, 173, 173, 176, 176, 178, 178, 178, 185, 185, 185, 195, 195, 195, 197, 197, 210, 210, 210, 212, 215, 215, 215, 221, 221, 221, 232, 232, 232, 234, 234, 234, 241, 241, 241, 252, 260, 260, 260, 266, 266, 266, 280, 280, 281, 293, 299, 301, 301, 301, 327, 327, 327, 327, 327], "ζ = 1/4*": [34, 34, 64, 77, 77, 93, 93, 97, 99, 99, 101, 104, 105, 105, 110, 110, 111, 113, 129, 129, 135, 142, 142, 143, 153, 154, 154, 163, 163, 165, 168, 168, 173, 174, 174, 179, 179, 181, 181, 182, 185, 187, 187, 187, 194, 194, 198, 198, 206, 206, 210, 214, 217, 217, 220, 221, 221, 223, 225, 229, 229, 232, 234, 234, 243, 246, 246, 256, 258, 258, 258, 260, 260, 262, 282, 284, 285, 285, 295, 298, 298, 312, 326, 327, 327, 328, 328], "ζ = 1/2": [58, 58, 68, 68, 90, 90, 91, 98, 99, 99, 100, 100, 102, 102, 111, 111, 113, 114, 132, 132, 137, 137, 141, 147, 149, 158, 158, 158, 160, 160, 165, 165, 170, 171, 171, 175, 180, 180, 184, 185, 185, 188, 188, 188, 194, 194, 202, 202, 209, 209, 210, 210, 212, 217, 219, 222, 222, 222, 223, 228, 231, 231, 231, 231, 246, 250, 250, 252, 252, 254, 254, 257, 257, 271, 277, 287, 290, 290, 291, 294, 294, 321, 322, 327, 327, 328, 328]}}, "density_of_states": {"bin_width_cm-1": 20, "percent_of_modes": [0, 0, 1, 3, 8, 8, 4, 7, 11, 12, 8, 10, 10, 3, 5, 2, 6]}, "mean_frequency_cm-1": 193, "mean_frequency_by_element_cm-1": {"Hf": 107, "Co": 215}, "debye_temperature_of_the_mean_frequency_K": 370, "widest_gap_cm-1": 6, "branch_groups": [{"branches": 18, "range_cm-1": [0, 115], "kinetic_energy_percent": {"Hf": 82, "Co": 18}}, {"branches": 69, "range_cm-1": [121, 329], "kinetic_energy_percent": {"Co": 95}}], "zero_point_energy_meV_per_atom": 35.9, "vibrational_free_energy_meV_per_atom": {"50 K": 36, "100 K": 33, "200 K": 17, "298 K": -9, "600 K": -131, "1000 K": -351}, "vibrational_entropy_J_per_K_mol_atoms": {"50 K": 2.1, "100 K": 8.5, "200 K": 20.9, "298 K": 29.7, "600 K": 46.5, "1000 K": 59.0}, "isochoric_heat_capacity_J_per_K_mol_atoms": {"50 K": 5.1, "100 K": 13.9, "200 K": 21.0, "298 K": 23.0, "600 K": 24.4, "1000 K": 24.8}, "isochoric_specific_heat_at_298_K_J_per_g_K": 0.275, "mean_on_site_force_constant_N_per_m": {"Hf": 133, "Co": 173}, "rms_displacement_along_one_axis_at_298_K_Å": {"Hf": 0.069, "Co": 0.065}, "rms_displacement_along_one_axis_at_0_K_Å": {"Hf": 0.031, "Co": 0.039}}, "structure": {"cell": {"a": 11.414}, "sites": [["Hf", "24e", 0.2902, 0, 0], ["Co", "4a", 0, 0, 0], ["Co", "24d", 0, 0.25, 0.25], ["Co", "32f", 0.1218, 0.1218, 0.1218], ["Co", "32f", 0.3265, 0.3265, 0.3265]], "relaxed_in": "r²SCAN", "starting_structure": "a calculated one from the Materials Project"}, "ground_state": {"method": "r²SCAN", "program": "dft", "energy_above_hull_meV_per_atom": 0, "magnetic_order": "ferromagnetic"}, "notes_on_the_results": {"notes": ["The zone's boundary is listed only where a wave doubles the cell. The softest mode there has 72% of its kinetic energy on Hf and 28% on Co, and moves the atoms mostly across the wavevector. Hf moves furthest.", "The forces are those of its calculated ferromagnetic order at 0 K."]}, "run_times": {"this_property": ["r²SCAN single point, 28 runs (spin-polarised): from 50 s (29 atoms, 6×6×6 k-mesh) to 37 min (58 atoms, 108 k-points) on 16 vCPUs, summing to 8.3 h.", "phonopy, phonon spectrum and thermal properties from given force constants (29 atoms): 3 s on 4 vCPUs (AMD EPYC).", "phonopy, phonon density of states from given force constants (29 atoms): 2 s on 4 vCPUs (AMD EPYC).", "phonopy, phonon dispersion from given force constants (29 atoms): 2 s on 4 vCPUs (AMD EPYC).", "Together these used 133 vCPU-hours."]}}